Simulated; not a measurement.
{"formula": "TbCuW2O8", "space_group": "P-1", "property": "relaxed structure and formation energy", "method": {"name": "r²SCAN", "program": "our DFT code", "known_error": "On compounds of trivalent lanthanides with 4f in the core in our tests, it missed measured volumes by 1.5% and five formation enthalpies by 0.1 eV per atom on average. Its competing phases and elements may have used any of our builds. Put on one zero, their energies agreed within 0.13 meV per atom in nine of ten, but about one magnetic run in fifty ended in another state."}, "notes": ["The values with spin–orbit coupling rest on a further run, with no atom moved. All the others leave it out. In our tests on six compounds, our DFT code and VASP differed by 0.01 eV per atom on average in the coupling's effect on the formation energy.", "The hull is built from a list of measured and predicted phases of these elements, in the same method. Most of those were relaxed by a learned potential and then loosely by DFT, which in a few left the potential's cell as it was.", "A label such as W1 counts that element's sites, in the structure's order.", "Tb is calculated as trivalent, with its 4f electrons held in the core, so their moment and levels are left out. Its PAW file is pslibrary's, regenerated with an added f projector that was set by agreement with VASP.", "r²SCAN puts Cu's and Ag's filled d levels too high, so such a compound's gap is typically 0.8 to 1.5 eV too narrow, and can close.", "Its values with spin–orbit coupling are our DFT code's without it, plus the changes that VASP finds in r²SCAN, since our DFT code can't add it with our PAW files that hold 4f electrons in the core."], "values": {"formation_energy_eV_per_atom": -2.466, "energy_above_hull_meV_per_atom": 22, "band_gap_eV": 1.55, "gap_is_direct": false, "least_direct_gap_eV": 1.6, "density_g_per_cm3": 8.05, "volume_Å3_per_atom": 12.35, "magnetic_order_without_4f_moments": "none", "formation_energy_with_spin_orbit_eV_per_atom": -2.443, "band_gap_with_spin_orbit_eV": 1.49, "least_direct_gap_with_spin_orbit_eV": 1.53, "dimensions_of_bonding": 3, "is_polar": false, "nearest_neighbours_Å": {"W–O": 1.75, "Cu–O": 1.94, "Tb–O": 2.26}, "neighbours": {"Tb": "8 O at 2.26 to 2.55 Å", "Cu": "4 O (3 at 1.94 to 2.02 and 1 at 2.38 Å) and 1 W at 2.70 Å [CuO₄, with angles of 78 to 137°]", "W1": "6 O at 1.78 to 2.13 Å and 1 Cu at 2.70 Å [WO₆ octahedron, uneven bonds, angles 72 to 109°]", "W2": "6 O (5 at 1.75 to 2.02 and 1 at 2.32 Å) [WO₆ octahedron, uneven bonds, angles 74 to 107°]", "O1 and O7": "1 W at 1.81 to 1.84 Å, 1 Cu at 1.94 to 2.01 Å (W–O–Cu 89 to 135°) and 1 Tb at 2.43 to 2.49 Å", "O2": "2 W at 1.95 and 2.05 Å (106° apart) and 1 Tb at 2.31 Å", "O3": "1 W at 1.78 Å, 1 Tb at 2.26 Å and 1 Cu at 2.38 Å", "O4": "1 W at 1.81 Å and 2 Tb at 2.31 and 2.55 Å", "O5": "1 W at 1.75 Å and 1 Tb at 2.45 Å", "O6": "2 W at 1.88 and 2.13 Å and 1 Tb at 2.33 Å", "O8": "1 Cu at 2.02 Å and 3 W (1 at 2.02, 1 at 2.13 and 1 at 2.32 Å)"}, "shortest_distances_of_other_pairs_Å": {"W–W": 3.2, "Tb–W": 3.4, "Tb–Cu": 3.82}, "lowest_mixture_of_other_formulas": [{"formula": "Tb2W3O12", "space_group": "C2/c", "share_of_atoms": 0.708, "formation_energy_eV_per_atom": -2.878, "structure_is_from": "the Materials Project"}, {"formula": "WO3", "space_group": "Pbcn", "share_of_atoms": 0.167, "formation_energy_eV_per_atom": -2.313, "structure_is_from": "the Materials Project"}, {"formula": "CuO", "space_group": "C2/c", "share_of_atoms": 0.083, "formation_energy_eV_per_atom": -0.771, "structure_is_from": "the Materials Project"}, {"formula": "Cu", "share_of_atoms": 0.042}], "energy_above_that_mixture_meV_per_atom": 22}, "measured": ["Measured at an unlisted temperature: a = 7.148 Å, b = 7.270 Å, c = 7.308 Å, α = 114.42°, β = 116.21° and γ = 91.08° (Müller-Buschbaum and Szillat, Zeitschrift für anorganische und allgemeine Chemie, 1994; COD 2002697). The relaxed volume is 1.4% smaller. In the measured cell, the relaxed fractional coordinates put every atom within 0.24 Å of its measured place. One Cu atom's 3 nearest O in the measured crystal lie at a mean of 2.09 Å, and in the relaxed one the same atoms lie at a mean of 1.99 Å. Either the calculation or the measurement may be at fault, since published coordinates are often much less sure than the cell.", "Measured: volume 12.53 Å³/atom (diffraction).", "Measured: volume 12.75 Å³/atom (diffraction)."], "structure": {"cell": {"a": 6.981, "b": 7.255, "c": 7.339, "alpha": 114.51, "beta": 115.66, "gamma": 90.69}, "sites": [["Tb", "2i", 0.1757, 0.2849, 0.4507], ["Cu", "2i", 0.2732, 0.6851, 0.0642], ["W", "2i", 0.2526, 0.2962, 0.0196], ["W", "2i", 0.3513, 0.8914, 0.7034], ["O", "2i", 0.0311, 0.3073, 0.0862], ["O", "2i", 0.1345, 0.9833, 0.8007], ["O", "2i", 0.1712, 0.334, 0.7738], ["O", "2i", 0.1799, 0.6325, 0.5562], ["O", "2i", 0.2853, 0.9825, 0.5013], ["O", "2i", 0.3838, 0.1832, 0.2641], ["O", "2i", 0.4515, 0.5446, 0.2442], ["O", "2i", 0.4844, 0.8288, 0.0172]], "relaxed_in": "r²SCAN", "before_relaxation": {"source": "a measured one from the Crystallography Open Database", "space_group": "P-1", "cell": {"a": 7.148, "b": 7.27, "c": 7.308, "alpha": 114.42, "beta": 116.21, "gamma": 91.08}, "sites": [["Tb", "2i", 0.1803, 0.2773, 0.4434], ["Cu", "2i", 0.2618, 0.7152, 0.0657], ["W", "2i", 0.2646, 0.2976, 0.0215], ["W", "2i", 0.347, 0.8846, 0.6988], ["O", "2i", 0.048, 0.3023, 0.0853], ["O", "2i", 0.1393, 0.9797, 0.7962], ["O", "2i", 0.1784, 0.3373, 0.7776], ["O", "2i", 0.1804, 0.6265, 0.5486], ["O", "2i", 0.2856, 0.9758, 0.4973], ["O", "2i", 0.3866, 0.1749, 0.2587], ["O", "2i", 0.4557, 0.5414, 0.2505], ["O", "2i", 0.4879, 0.8307, 0.0155]]}}, "notes_on_the_results": {"notes": ["DFT reaches this structure both by itself and after a learned potential has taken the relaxation's first steps. No distortion of lower symmetry was looked for, except any that an order of spins or orbitals brings, so the crystal may be unstable against one.", "Through its 8 O, Tb shares edges with 1 Tb and 2 W, and corners with 3 Cu and 6 W. Through its 4 O, Cu shares an edge with 1 W, and corners with 3 Tb and 4 W. Through its 6 O, W1 shares edges with 1 Tb, 1 Cu and 2 W, and corners with 3 Tb and 2 Cu. Through its 6 O, W2 shares edges with 1 Tb and 3 W, and corners with 3 Tb and 2 Cu.", "The formation energy is relative to hcp Tb (taken without spin, though weak 5d moments would lower that metal by about 20 meV per atom in r²SCAN with 4f frozen), fcc Cu, bcc W and O₂ molecules.", "Another structure of this formula, one from the Materials Project in space group P-1 too, lies 4 meV per atom below the crystal, which counts as a tie, and its volume is about 3% larger.", "The relaxed crystal is itself among the listed phases, one from the Materials Project, and the Materials Project or the COD lists a sample in its space group.", "Holding 4f in the core leaves false steps in formation energy from one lanthanide to the next. In our tests against measurement, and relative to La₂O₃, the sesquioxides in plain r²SCAN are bound too weakly by 0.4 eV for each Pr, 0.25 for Nd and 0.1 for Sm, and too strongly by up to 0.1 for Tb to Er and 0.2 for Tm. Gd's and Lu's, with 4f in the valence, are 0.15 and 0.2 too weak on that scale. The steps are smaller in alloys. The energy above the hull mostly cancels these steps. r²SCAN binds monovalent Cu in oxides too weakly against divalent Cu and the metal, by about 0.1 eV for each Cu atom in our test against measurement. So it makes Cu₂O unstable against CuO and Cu, though the real one is stable. A frozen 4f shell overstates the lanthanides' contraction. In our r²SCAN tests against measured cells, insulators' volumes were typically 2% too large with Pr or Nd and 1 to 2% too small with Dy to Tm, against 0.5% too large with Y, La or Lu. Tb's filled 4f level can really lie above the anions' bands, and narrow the gap greatly. Tb₂O₃'s measured optical gap is 3.8 eV (quoted by Gillen et al., arXiv:1208.0503), while in our test HSE06 gave 5.1 with Tb's 4f shell frozen.", "No moments survive from a start with parallel spins.", "The band gap is indirect, from a point near k = (0.15, 0.31, −0.63) to the zone-boundary point k = (0, 0, 0.5). The least direct gap lies at a point near k = (0, 0.17, −0.57). Here k is in the reciprocal axes of the conventional cell.", "In VASP's r²SCAN, the gap with spin–orbit coupling is 1.50 eV, against 1.56 eV without it."]}, "run_times": {"relaxation_and_ground_state": ["The learned potential PET-OMat, first guess at the structure, which DFT may not use (24 atoms): 12 s on 4 vCPUs (AMD EPYC).", "Our DFT code, r²SCAN single point, 3 runs (24 atoms): from 9 s (36 k-points, spin-polarised) to 20 s (150 k-points) on 16 vCPUs (AMD EPYC), summing to 47 s.", "Our DFT code, r²SCAN relaxation, 2 runs (24 atoms): 14 s (3×3×3 k-mesh, 7 steps) and 21 s (36 k-points, 9 steps) on 16 vCPUs (AMD EPYC).", "Our DFT code, r²SCAN single point with band energies, 3 runs (24 atoms, 36 k-points): from 7 s (bands at 15 k-points) to 21 s (bands at 125 k-points) on 16 vCPUs (AMD EPYC), summing to 40 s."]}}